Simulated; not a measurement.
{"formula": "N2TeS2", "space_group": "C2/m", "property": "spin–orbit splittings at the band edges", "method": {"name": "r²SCAN with spin–orbit coupling", "program": "dft", "known_error": "In our tests on 11 semiconductors with no atom heavier than tellurium, r²SCAN's split-off energies were typically 5% under the measured ones (in Carrier and Wei, arXiv:cond-mat/0403409), while its gaps are usually too narrow, and its spin splittings have had only one test against measurement (Sakano et al., arXiv:1205.3005)."}, "notes": ["The bands, and so the gap, were made self-consistent with spin–orbit coupling, with no atom moved.", "The crystal has an inversion, which with time reversal keeps every level twofold, so no band's spins are split.", "Coordinates of k are in the reciprocal axes of the conventional cell.", "The remaining notes are on the crystal's structure and ground state.", "Without spin–orbit coupling, a narrow gap in r²SCAN+rVV10 of a compound of Sb, Te, Hg or Tl can be too wide as well as too narrow."], "structure": {"cell": {"a": 6.567, "b": 3.785, "c": 10.066, "beta": 109.91}, "sites": [["N", "4i", 0.4575, 0, 0.5382], ["Te", "2a", 0, 0, 0], ["S", "4i", 0.248, 0, 0.8368]], "relaxed_in": "r²SCAN+rVV10", "starting_structure": "a calculated one from the Alexandria database"}, "values": {"r²SCAN_gap_without_the_coupling_eV": 0.77, "r²SCAN_gap_with_the_coupling_eV": 0.69, "valence_top_at": "near k = (0.32, 0.1, 0.26)", "conduction_bottom_at": "zone-boundary point k = (0, 0, 0.5)", "valence_spin_splitting_meV": 0, "valence_spin_splitting_coefficient_α_eV_Å": 0, "conduction_spin_splitting_meV": 0, "conduction_spin_splitting_coefficient_α_eV_Å": 0}, "ground_state": {"method": "r²SCAN+rVV10", "program": "dft", "energy_above_hull_meV_per_atom": 68, "magnetic_order": "none"}, "notes_on_the_results": {"notes": ["Without the coupling, the conduction edge at the zone-boundary point k = (0, 0, 0.5) has three levels within 941 meV. With it, the second pair of levels there lies 905 meV higher than the first, and the third 1.23 eV higher. The closest fit to one threefold level has a split-off energy of 592 meV. That doesn't count as a value, since levels so far apart may be unrelated, and fit by chance.", "Without the coupling, the valence edge isn't a threefold level that lies clear of the other bands, so it gets no split-off energy."]}, "run_times": {"this_property": ["r²SCAN single point, 2 runs (5 atoms): 5 s (72 k-points) and 10 s (400 k-points) on 4 vCPUs (AMD EPYC).", "r²SCAN single point with band energies, 3 runs (5 atoms, 192 k-points): from 7 s (bands at 102 k-points) to 9 s (bands at 288 k-points) on 4 vCPUs (AMD EPYC), summing to 23 s.", "r²SCAN+SOC single point with band energies (5 atoms, 120 k-points, with a search for the band edges over many further k-points): 19 s on 16 vCPUs (AMD EPYC).", "Together these used 7.6 vCPU-minutes."]}}